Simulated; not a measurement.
{"formula": "Rb3FeCl5", "space_group": "I422", "property": "refractive index and optical absorption", "method": {"name": "r²SCAN+U+rVV10 by independent particles, moved to HSE06's gap, without excitons, local fields, phonons or spin–orbit coupling", "program": "dft", "known_error": "We have no test on magnets, and in our tests on 54 other crystals with direct gaps over 1.2 eV, it missed the refractive index measured below the gap by 3% on average."}, "notes": ["In a magnet one shift for all transitions is crude, and those within an ion's own shell, which colour many such crystals, are missing.", "The onsets share the error of HSE06's gap. In our tests on 44 magnetic insulators of 3d metals, HSE06 missed the measured gap, mostly an edge of absorption, by 0.7 eV on average, and was usually too wide.", "The remaining notes are on the crystal's structure and ground state.", "In our tests on five chlorides and bromides, the gap in r²SCAN with a U was up to 1.5 eV too narrow.", "r²SCAN+U+rVV10 can choose the wrong magnetic order, or give one to a crystal that really has none.", "With a U, an order of the d orbitals can distort a crystal far more than it really does."], "caution": "The crystal's structure or ground state is in some doubt; see the notes after the results.", "values": {"refractive_index_at_long_wavelengths": 1.64, "electronic_permittivity": 2.7, "refractive_index_at_589_nm": 1.66, "refractive_index_at_589_nm_by_polarisation": {"across c": 1.66, "along c": 1.67}, "birefringence_at_long_wavelengths": 0.009, "birefringence_at_589_nm": 0.01, "abbe_number": 41, "onset_of_direct_absorption_at_1_per_μm_eV": 3.95, "onset_above_band_gap_eV": 0.27, "onset_of_direct_absorption_at_10_per_μm_eV": 5.79, "direct_absorption_at_589_nm_per_μm": 0, "efficiency_of_an_ideal_solar_cell_0.5_μm_thick_by_direct_absorption_percent": 0.0}, "structure": {"cell": {"a": 8.626, "c": 14.311}, "sites": [["Rb", "2a", 0, 0, 0], ["Rb", "2b", 0, 0, 0.5], ["Rb", "8j", 0.1579, 0.6579, 0.25], ["Fe", "4c", 0, 0.5, 0], ["Cl", "4e", 0, 0, 0.2437], ["Cl", "16k", 0.1448, 0.3452, 0.4021]], "relaxed_in": "r²SCAN+U+rVV10 (U = 2.5 eV on Fe)", "starting_structure": "a calculated one from the Materials Project"}, "ground_state": {"method": "r²SCAN+U+rVV10", "program": "dft", "energy_above_hull_meV_per_atom": 15, "magnetic_order": "antiferromagnetic", "kind_of_order_is_decided_in_this_method": false}, "notes_on_the_results": {"notes": ["Every transition is moved up by 0.71 eV, which makes the least direct gap 3.68 eV, as in HSE06. That is also its band gap.", "The transition across r²SCAN+U+rVV10's least direct gap, at Γ, is forbidden or nearly so: its Kane energy 2|p|²/m is under 0.01 eV. The first transition at that point whose mean Kane energy is 1 eV or more lies 2.15 eV higher.", "Some polarisation reaches 1 per μm at 3.95 eV, and each has done so by 4.07 eV. But they don't all reach it at once until 4.57 eV. By axis, it is first reached at 3.95 eV across c and 4.06 eV along c.", "Up to 11 eV, the mean ε₂, smoothed by 0.1 eV, has 5 peaks, of which the lowest in energy and the most prominent are 0.15 at 4.1 eV, 0.90 at 6.2 eV, 2.2 at 8.2 eV and 3.9 at 9.3 eV.", "The remaining notes are on the crystal's structure and ground state.", "The crystal's relaxation began in space group I4/mcm with 18 atoms in the primitive cell, and didn't keep that symmetry.", "The magnetic order is undecided, since the lowest states are too close to rank with confidence.", "The gap depends on the order: in r²SCAN+U+rVV10 and on the same k-points, another state, with a net moment of 4.0 μB per formula unit, has a gap that is 0.05 eV narrower."]}, "run_times": {"this_property": ["HSE06 single point with band energies (18 atoms, 16 k-points, bands at 5 k-points, spin-polarised): 90 s on 16 vCPUs (AMD EPYC).", "r²SCAN+U+rVV10 single point with independent-particle optics (18 atoms, 75 k-points, 182 bands, k·p interpolation between the k-points, spin-polarised): 64 s on 16 vCPUs (AMD EPYC).", "r²SCAN+U+rVV10 single point with independent-particle optics (18 atoms, 75 k-points, 1 k-point for the optics, 50 empty bands, spin-polarised): 2.4 min on 16 vCPUs (Intel Xeon).", "Together these used 80 vCPU-minutes."]}}